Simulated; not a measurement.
{"formula": "Zr8ON2", "space_group": "C2/m", "property": "surface energy and work function", "of": {"face": "(1 0 0)", "termination": "half a plane of O, with Zr3N at 1.12 Å beneath it as cut"}, "method": {"name": "r²SCAN on a slab", "program": "dft", "known_error": "In our r²SCAN tests, work functions were 0.2 eV too low on average and up to 0.7 (37 faces of 16 crystals), and five elements' mean surface energies within 21% of measurement; compounds' are untested."}, "notes": ["The surface stress is rough: in our test on one face of a metal, it went from 0.8 to 1.9 N/m with the mesh and the thickness.", "The cut leaves half of one plane on each side, and a face that ends in a whole plane can have very different values.", "The cut breaks 37.3 Zr–Zr (3.12 to 3.39 Å), 8.0 Zr–O (2.23 to 2.28 Å) and 5.3 Zr–N (2.30 Å) bonds per nm², for the two new faces together.", "The slab is bare and stoichiometric. A learned potential (PET-OMat) chose its cut and starting positions, from which r²SCAN relaxed it. A reconstruction may have been missed, and no other thickness was tried."], "values": {"surface_energy_J_per_m2": 1.94, "work_function_eV": 3.71, "tensile_surface_stress_averaged_over_directions_N_per_m": 1.3, "outer_atoms_move_out_from_slab_middle_A": {"O": -0.2}}, "structure": {"cell": {"a": 10.286, "b": 7.688, "c": 4.88, "beta": 91.27}, "sites": [["Zr", "4i", 0.1741, 0, 0.7341], ["Zr", "4i", 0.3904, 0, 0.2469], ["Zr", "8j", 0.1058, 0.2143, 0.2387], ["O", "2a", 0, 0, 0], ["N", "4i", 0.3858, 0, 0.7399]], "relaxed_in": "r²SCAN", "starting_structure": "a calculated one from the Alexandria database", "slab": {"atoms": 44, "thickness_A": 10.3, "surface_cell": {"a": 4.88, "b": 15.38, "gamma": 90.0}}}, "ground_state": {"method": "r²SCAN", "program": "dft", "energy_above_hull_meV_per_atom": 10, "magnetic_order": "none"}, "notes_on_the_results": {"notes": ["Another cut of this face gives 1.88 J/m²."]}, "run_times": {"this_property": ["The learned potential PET-OMat, first guess at the structure, which DFT may not use (11 atoms): 10 s on 4 vCPUs (Intel Xeon).", "The learned potential PET-OMat, screening and relaxations of candidate slabs, 3 runs (at most 112 atoms): from 37 s (1 face) to 4.0 min (12 faces) on 16 vCPUs (AMD EPYC), summing to 5.6 min.", "r²SCAN relaxation in a fixed cell, 2 runs (cell with vacuum): 64 s (33 atoms, 36 k-points, 5 steps) and 2.3 min (66 atoms, 18 k-points, 8 steps) on 16 vCPUs (AMD EPYC).", "r²SCAN relaxation in a fixed cell (22 atoms, 40 k-points, cell with vacuum, 5 steps): 58 s on 4 vCPUs (Intel Xeon 6975P-C).", "r²SCAN single point, 4 runs: from 48 s (11 atoms, 1,134 k-points) to 5.2 min (33 atoms, 81 k-points, cell with vacuum) on 4 vCPUs (Intel Xeon), summing to 12 min.", "r²SCAN single point (66 atoms, 45 k-points, cell with vacuum): 2.2 min on 16 vCPUs (AMD EPYC).", "r²SCAN single point (22 atoms, 630 k-points): 6 s on one H100 GPU.", "r²SCAN relaxation in a fixed cell, 3 runs (cell with vacuum): from 76 s (22 atoms, 48 k-points, 6 steps) to 1.9 min (44 atoms, 24 k-points, 7 steps) on 16 vCPUs (Intel Xeon), summing to 5.0 min.", "r²SCAN single point, 6 runs: from 76 s (11 atoms, 1,188 k-points) to 2.4 min (22 atoms, 660 k-points) on 16 vCPUs (Intel Xeon), summing to 11 min.", "Together these used 8.1 vCPU-hours and 6 s of an H100.", "These runs were for 6 cuts of its faces together."]}}